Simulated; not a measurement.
{"formula": "Ba2ZnThTe5", "space_group": "Cmc2_1", "property": "electric field gradients and quadrupole couplings", "method": {"name": "r²SCAN+rVV10", "program": "dft", "known_error": "In our tests on 74 crystals, 83 quadrupole couplings of various elements lay typically 10% from the measured ones, and within 25% four times in five, though small ones can be far off."}, "notes": ["The gradients are for atoms at rest. Vzz is the tensor's principal value of largest size. A coupling is the size of eQVzz/h, for the isotope's tabulated quadrupole moment Q (Stone, IAEA, INDC(NDS)-0833, 2021). A site's number counts its element's sites in the structure's order.", "Spin–orbit coupling is left out, which can move the gradients at and beside Th and Te. In our tests it moved some heavy elements' by next to nothing, and Bi's in Bi₂Se₃ by over half.", "We haven't compared a gradient at Th with measurement, so the known error doesn't cover it.", "The remaining notes are on the crystal's structure and ground state.", "Without spin–orbit coupling, a narrow gap in r²SCAN+rVV10 of a compound of Sb, Te, Hg or Tl can be too wide as well as too narrow.", "With spin–orbit coupling a gap in r²SCAN+rVV10 is usually too narrow, so it needn't be nearer the real one than the gap without."], "caution": "Some of these results are doubtful; see the notes after them.", "values": {"sites": {"Ba1": {"Vzz_1e21_V_per_m2": 5.66, "asymmetry": 0.41, "isotope": "137Ba", "quadrupole_coupling_size_MHz": 32.3, "highest_NQR_line_MHz": 16.6}, "Ba2": {"Vzz_1e21_V_per_m2": 5.89, "asymmetry": 0.49, "isotope": "137Ba", "quadrupole_coupling_size_MHz": 33.6, "highest_NQR_line_MHz": 17.5}, "Zn": {"Vzz_1e21_V_per_m2": 4.72, "asymmetry": 0.68, "Vzz_axis": "towards a neighbouring Te", "isotope": "67Zn", "quadrupole_coupling_size_MHz": 13.9, "highest_NQR_line_MHz": 3.89}, "Th": {"Vzz_1e21_V_per_m2": -13.3, "asymmetry": 0.5, "isotope": "229Th", "quadrupole_coupling_size_MHz": 997, "highest_NQR_line_MHz": 287}, "Te1": {"Vzz_1e21_V_per_m2": 23.3, "asymmetry": 0.86}, "Te2": {"Vzz_1e21_V_per_m2": -4.04, "asymmetry": 0.42}, "Te3": {"Vzz_1e21_V_per_m2": 11.0, "asymmetry": 0.29}, "Te4": {"Vzz_1e21_V_per_m2": 5.0, "asymmetry": 0.73}, "Te5": {"Vzz_1e21_V_per_m2": 25.0, "asymmetry": 0.21}}}, "structure": {"cell": {"a": 4.578, "b": 19.937, "c": 14.162}, "sites": [["Ba", "4a", 0, 0.1154, 0], ["Ba", "4a", 0, 0.1189, 0.3583], ["Zn", "4a", 0, 0.4431, 0.2606], ["Th", "4a", 0, 0.1977, 0.669], ["Te", "4a", 0, 0.0409, 0.6591], ["Te", "4a", 0, 0.2979, 0.0188], ["Te", "4a", 0, 0.3079, 0.3234], ["Te", "4a", 0, 0.3518, 0.6783], ["Te", "4a", 0, 0.5009, 0.4235]], "relaxed_in": "r²SCAN+rVV10", "starting_structure": "a calculated one from the Alexandria database"}, "ground_state": {"method": "r²SCAN+rVV10", "program": "dft", "energy_above_hull_meV_per_atom": 3, "magnetic_order": "none"}, "notes_on_the_results": {"notes": ["Where the asymmetry is near 1, Vzz's sign and axis say little."]}, "run_times": {"this_property": ["r²SCAN+rVV10 single point with electric field gradients (18 atoms, 81 k-points): 32 s on 16 vCPUs (Intel Xeon)."]}}